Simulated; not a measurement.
{"formula": "Cr2FeN", "space_group": "Cmcm", "property": "altermagnetism and spin splitting", "method": {"name": "r²SCAN", "program": "dft", "known_error": "Its classing of a given order agreed with a second analysis for all 137 antiferromagnets in our tests, so it is as sure as the calculated order and structure."}, "notes": ["In the calculated order, spins are opposed in all of the Cr–Fe pairs at 2.59 Å and in none of the Cr–Cr pairs at 2.70 Å. The real crystal's pattern can be another.", "The remaining notes are on the crystal's structure and ground state.", "r²SCAN can give a metal moments that are too large, or that the real one lacks, and can choose the wrong order.", "r²SCAN puts the magnetic metals Cr, Fe and Co too low in energy beside many of their compounds, so this crystal's energy above the hull may be too high."], "structure": {"cell": {"a": 2.702, "b": 4.791, "c": 13.349}, "sites": [["Cr", "8f", 0, 0.3392, 0.0912], ["Fe", "4c", 0, 0.9732, 0.25], ["N", "4a", 0, 0, 0]], "relaxed_in": "r²SCAN", "starting_structure": "a calculated one from the Open Quantum Materials Database"}, "values": {"is_altermagnet": false, "largest_spin_moment_within_a_sphere_μB": 3.0, "best_other_order_less_best_altermagnet_meV_per_magnetic_atom": -124}, "ground_state": {"method": "r²SCAN", "program": "dft", "energy_above_hull_meV_per_atom": 277, "magnetic_order": "antiferromagnetic"}, "notes_on_the_results": {"notes": ["It isn't an altermagnet, since a translation takes one spin's atoms to the other's, which makes the two spins' bands the same at every k-point. Of the orders that were searched, the best altermagnet lies 124 meV per Cr or Fe atom higher. That compares the best order of each sort on the structure and k-points of the search's rougher runs, and so leaves out what each gains by relaxing.", "The remaining notes are on the crystal's structure and ground state.", "The crystal's relaxation began in space group P6_3/mmc with 8 atoms in the primitive cell, and didn't keep that symmetry."]}}